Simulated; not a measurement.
{"material": "amorphous Si₈₄Al₁₁Ti₅ oxide", "family": "silicate, aluminate and oxynitride glasses", "design": {"Al": 11, "Mg": 0, "Sr": 0, "La": 0, "Y": 0, "Sc": 0, "Ta": 0, "Ti": 5, "nitrogen": 0}, "nominal_atomic_percent": {"Si": 28.52, "Al": 3.73, "Ti": 1.7, "O": 66.04}, "method": "A learned potential (a NEP fitted to r²SCAN) cooled 16 melts of about 399 atoms from 4020 K at 7 K/ps in LAMMPS. Anions were kept from pairing in the melts, and any percentage of N in the name is of the anions. The densities and neighbours are the potential's, at 300 K, over the 16 that stayed amorphous. The mean coordination counts the anions around a cation, which lie within 2.4 Å of Al, 2.1 Å of Si and 2.55 Å of Ti. The neighbours are counted in the same way. The rest are means over small cells, which the potential quenched faster. r²SCAN in the DFT code relaxed the atoms without spin, in a cell whose volume the potential had set, and HSE06 was run on the result. A gap lies between a cell's highest filled and lowest empty levels at Γ, so tail and defect states count. The formation energy is from the elements' crystals and O₂ and N₂ molecules, with no correction. The quench is many orders of magnitude faster than any real melt's, and the glass has no hydrogen or pores, so a deposited film may be denser or lighter. This composition may crystallise or unmix when it is really melted.", "check_against_measurements": {"summary": "This method's density was compared with 56 measurements on bulk silicate, aluminate and oxynitride glasses, of which 23 were new after the potential's last refit. It was 4% low on average and 11% low at worst, in the only glass with Ta, and a change between two glasses was off by 3.7% (root mean square). Only one glass had Ti, and every one with nitrogen also had Mg, Sr, Sc, Y or La. The number density is the same quantity over the known mean mass, so it has the same errors. No deposited film was compared, and nor was any gap, formation energy or coordination number.", "properties": {"density": {"bar": "met", "least_change_taken_as_resolved": "8%"}, "number density": {"bar": "met", "least_change_taken_as_resolved": "8%"}}}, "density_g_per_cm3": {"mean": 2.259, "standard_error": 0.011}, "atoms_per_nm3": {"mean": 66.692, "standard_error": 0.334}, "mean_coordination": {"mean": 4.026, "standard_error": 0.004}, "formation_energy_ev_per_atom": {"mean": -2.934, "standard_error": 0.007}, "r2scan_gap_ev": {"mean": 3.47, "standard_error": 0.274}, "hse06_gap_ev": {"mean": 4.852, "standard_error": 0.276}, "each_glass_density_g_per_cm3": [2.24, 2.292, 2.252, 2.165, 2.268, 2.231, 2.227, 2.288, 2.323, 2.246, 2.205, 2.245, 2.226, 2.347, 2.289, 2.297], "neighbours": {"Al": {"O": {"number": 4.021, "distance_angstrom": 1.783}}, "Si": {"O": {"number": 4.0, "distance_angstrom": 1.625}}, "Ti": {"O": {"number": 4.472, "distance_angstrom": 1.901}}}, "small_cells": {"asked": 6, "relaxed": 6, "with_hse06": 6, "whose_relaxation_ended_early": 0, "with_crystalline_order": 0}, "run_times": ["a learned potential's quench at 7 K/ps in LAMMPS, 4 melts to a run, 4 runs (398 to 400 atoms): 2,956 to 3,188 s each on 4 vCPUs (AMD EPYC).", "a learned potential's quench of 6 small cells in LAMMPS (82 atoms): 174 s on 4 vCPUs (AMD EPYC).", "r²SCAN relaxation, 6 runs (80 to 82 atoms): 18 to 42 s each on 16 vCPUs (AMD EPYC, Intel Xeon).", "r²SCAN single point, 6 runs (80 to 82 atoms): 6 to 23 s each on 16 vCPUs (AMD EPYC, Intel Xeon).", "HSE06 single point, 6 runs (80 to 82 atoms): 18 to 24 s each on 16 vCPUs (AMD EPYC, Intel Xeon)."]}